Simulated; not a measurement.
{"formula": "Na3Ce2NpTe6", "space_group": "C2/m", "property": "electric field gradients and quadrupole couplings", "method": {"name": "r²SCAN+rVV10", "program": "dft", "known_error": "In our tests on 74 crystals, none a known magnet or with a U, 83 quadrupole couplings lay typically 10% from the measured ones, but small ones can be far off, and in four salts with nearly degenerate d orbitals Fe's Mössbauer splittings were mostly 1.6 to 3 times too large."}, "notes": ["The gradients are for atoms at rest. Vzz is the tensor's principal value of largest size. A coupling is the size of eQVzz/h, for the isotope's tabulated quadrupole moment Q (Stone, IAEA, INDC(NDS)-0833, 2021). A site's number counts its element's sites in the structure's order.", "Spin–orbit coupling is left out, which can move the gradients at and beside Ce, Np and Te. In our tests it moved some heavy elements' by next to nothing, and Bi's in Bi₂Se₃ by over half.", "The gradients are those of the magnetic state, whose order, uneven filling of the orbitals or slight distortion can give a site a gradient or an asymmetry that the structure's symmetry forbids. Where it makes a site's atoms differ, the largest is given. An NQR line leaves out the hyperfine field of that order, which would split it.", "The remaining notes are on the crystal's structure and ground state.", "r²SCAN leaves the 4f electron of trivalent Ce at the Fermi level, which can make an insulator a metal. A partly filled 4f shell has several states in r²SCAN, and a calculation can end in one that is up to 0.1 eV per atom above the lowest.", "A partly filled 5f shell has several states in r²SCAN, and a calculation can end in one that is up to 0.1 eV per atom above the lowest, with another gap and another ranking of the magnetic orders.", "The ground state's moments on neptunium are the spins alone, without the orbital moments that spin–orbit coupling brings. The real moments on neptunium, and their order, may be quite different, or they may vanish.", "r²SCAN+rVV10 can choose the wrong magnetic order, or give one to a crystal that really has none."], "caution": "The crystal's structure or ground state is in some doubt; see the notes after the results.", "values": {"sites": {"Na1": {"Vzz_1e21_V_per_m2": 0.073, "asymmetry": 0.27, "Vzz_axis": "towards a neighbouring Te", "isotope": "23Na", "quadrupole_coupling_size_MHz": 0.183, "highest_NQR_line_MHz": 0.093}, "Na2": {"Vzz_1e21_V_per_m2": -0.041, "asymmetry": 0.31, "Vzz_axis": "at 15° to its shortest bond (to Te)", "isotope": "23Na", "quadrupole_coupling_size_MHz": 0.103, "highest_NQR_line_MHz": 0.052}, "Ce": {"Vzz_1e21_V_per_m2": null}, "Np": {"Vzz_1e21_V_per_m2": null}, "Te1": {"Vzz_1e21_V_per_m2": 1.0, "asymmetry": 0.19}, "Te2": {"Vzz_1e21_V_per_m2": 0.98, "asymmetry": 0.37}}}, "structure": {"cell": {"a": 7.889, "b": 13.68, "c": 7.847, "beta": 109.63}, "sites": [["Na", "2a", 0, 0, 0], ["Na", "4g", 0, 0.3326, 0], ["Ce", "4h", 0, 0.1667, 0.5], ["Np", "2d", 0, 0.5, 0.5], ["Te", "4i", 0.2507, 0, 0.743], ["Te", "8j", 0.246, 0.3346, 0.7429]], "relaxed_in": "r²SCAN+rVV10", "starting_structure": "a calculated one from the Alexandria database"}, "ground_state": {"method": "r²SCAN+rVV10", "program": "dft", "energy_above_hull_meV_per_atom": 0, "magnetic_order": "ferromagnetic", "kind_of_order_is_decided_in_this_method": false}, "notes_on_the_results": {"notes": ["In 10²¹ V/m², Vzz comes out as +0.99 (asymmetry 0.15) at Ce and +4.96 (asymmetry 0.03) at Np. That isn't given as a value, since the f shell may be partly filled, and this calculation can't be relied on for which of its orbitals are filled.", "The remaining notes are on the crystal's structure and ground state.", "The magnetic order is undecided, since the lowest states are too close to rank with confidence.", "The gap depends on the order: in r²SCAN+rVV10 and on the same k-points, another state, with opposed spins and no net moment, has a gap that is 0.10 eV wider.", "Beside the open 4f shell of trivalent Ce, the gap in r²SCAN+rVV10 usually opens at the 4f levels, and one of this size was typically a third of HSE06's in our tests."]}, "run_times": {"this_property": ["r²SCAN+rVV10 single point with electric field gradients (12 atoms, 96 k-points, spin-polarised): 2.7 min on 16 vCPUs (Intel Xeon)."]}}